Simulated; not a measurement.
{"formula": "Cr2RhIr", "space_group": "Cmmm", "property": "Mössbauer parameters", "of": {"nucleus": "193Ir"}, "method": {"name": "r²SCAN", "program": "dft", "known_error": "These runs use the DFT code's usual PAW data, as the ground state did."}, "notes": ["The hyperfine field rests on the calculated magnetic order, leaves out its orbital and dipolar parts, which can be as large, and isn't given as a value. It has hardly been tested at this nucleus, and may be several times off.", "Spin–orbit coupling is left out, which can move the gradients at and beside Ir. In our tests it moved some heavy elements' by next to nothing, and Bi's in Bi₂Se₃ by over half.", "The gradients are those of the magnetic state, whose order, uneven filling of the orbitals or slight distortion can give a site a gradient or an asymmetry that the structure's symmetry forbids.", "The remaining notes are on the crystal's structure and ground state.", "r²SCAN can give a metal moments that are too large, or that the real one lacks, and can choose the wrong order.", "r²SCAN's large moments on Cr made several metals' volumes over 5% too large in our tests."], "structure": {"cell": {"a": 5.439, "b": 7.368, "c": 2.718}, "sites": [["Cr", "4e", 0.25, 0.25, 0], ["Rh", "2c", 0.5, 0, 0.5], ["Ir", "2d", 0, 0, 0.5]], "relaxed_in": "r²SCAN", "starting_structure": "a calculated one from the Alexandria database"}, "values": {"sites": {"Ir": {"isomer_shift_mm_per_s": 1.26, "quadrupole_splitting_mm_per_s": -1.29, "Vzz_1e21_V_per_m2": -7.74, "asymmetry": 0.72, "Vzz_axis": "along c (towards a neighbouring Ir)", "contact_hyperfine_field_T": null}}}, "ground_state": {"method": "r²SCAN", "program": "dft", "energy_above_hull_meV_per_atom": null, "magnetic_order": "antiferromagnetic"}, "notes_on_the_results": {"notes": ["The parameters are for atoms at rest. Velocities are for the γ ray of 73 keV. The splitting has the sign of eQVzz, for the ground level's tabulated quadrupole moment Q of +751 mb (Stone, IAEA, INDC(NDS)-0833, 2021).", "At Ir the calculation gives a contact hyperfine field of zero.", "By Löwdin's projections in the DFT code, Ir's d orbitals hold 7.98 electrons, and dxy + dx²−y² − (dxz + dyz)/2 − dz² is +0.05, with z along the axis of Vzz. These counts move charge from anions to cations, so they compare only between sites with like neighbours, and to about 0.03 electron. A positive imbalance makes Vzz more positive, but uneven p orbitals, which aren't counted, often outweigh it.", "The isomer shift is against Ir metal, from the density at the nucleus by a straight line that is fitted to the measured shifts of 7 sites. So few sites make the known error itself unsure, and five of them are complex ions, which we calculated in salts of our own choice.", "The remaining notes are on the crystal's structure and ground state.", "We don't give the energy above the hull, which is in doubt."]}, "run_times": {"this_property": ["r²SCAN single point with electric field gradients (8 atoms, 3,888 k-points, spin-polarised): 92 s on 16 vCPUs (Intel Xeon).", "r²SCAN single point with electric field gradients on a coarser k-mesh as a check (8 atoms, 12×12×12 k-mesh, spin-polarised): 41 s on 16 vCPUs (Intel Xeon).", "r²SCAN single point (8 atoms, 10×10×10 k-mesh, spin-polarised): 74 s on 16 vCPUs (Intel Xeon).", "Together these used 55 vCPU-minutes."]}}